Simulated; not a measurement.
{"formula": "Tl5LaSe4", "space_group": "C2/m", "property": "Bader charges", "method": {"name": "r²SCAN+rVV10, with Bader's analysis of the density", "program": "our DFT code", "known_error": "In our tests on over 100 crystals, our DFT code's and VASP's mean charges of an element differed by 0.01 e in the median, and by about 0.3 e at most, in perchlorates, where our DFT code's match a calculation with all the electrons."}, "notes": ["Sites are numbered by element in the order of the structure's list, and are given only where an element's atoms differ by 0.05 e or more.", "A Bader charge is not an oxidation state: in a salt it's usually smaller, and in an alloy it also counts how the atoms share the space.", "Our own script averages the atoms' charges, and gives any maximum of the density on a bond between two like atoms of a non-metal or metalloid to those atoms.", "The values leave out spin–orbit coupling.", "The remaining notes are on the crystal's structure and ground state.", "Without spin–orbit coupling, a narrow gap in r²SCAN+rVV10 of a compound of Sb, Te, Hg or Tl can be too wide as well as too narrow.", "With spin–orbit coupling a gap in r²SCAN+rVV10 is usually too narrow, so it needn't be nearer the real one than the gap without."], "values": {"mean_charges_e": {"Tl": 0.46, "La": 1.83, "Se": -1.04}, "charges_of_unlike_sites_e": {"Tl1": 0.52, "Tl2": 0.43, "Tl3": 0.47, "Se1": -0.97, "Se2": -1.1}, "mean_basin_volumes_Å3": {"Tl": 31.6, "La": 22.1, "Se": 33.8}}, "structure": {"cell": {"a": 18.867, "b": 4.41, "c": 8.484, "beta": 116.79}, "sites": [["Tl", "2a", 0, 0, 0], ["Tl", "4i", 0.2898, 0, 0.1829], ["Tl", "4i", 0.3511, 0, 0.7172], ["La", "2c", 0, 0, 0.5], ["Se", "4i", 0.1654, 0, 0.5393], ["Se", "4i", 0.4536, 0, 0.2282]], "relaxed_in": "r²SCAN+rVV10", "starting_structure": "a calculated one from the Alexandria database"}, "ground_state": {"method": "r²SCAN+rVV10", "program": "our DFT code", "energy_above_hull_meV_per_atom": 18, "magnetic_order": "none"}, "run_times": {"this_property": ["Our DFT code, r²SCAN+rVV10 single point with Bader charges (10 atoms, 135 k-points): 13 s on 16 vCPUs (Intel Xeon)."]}}